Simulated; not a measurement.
{"formula": "SrCo2P4", "space_group": "I4/mmm", "property": "orbital make-up of the electronic states", "method": {"name": "r²SCAN, with Löwdin's projections of the states", "program": "our DFT code", "known_error": "In our tests on 61 crystals, our DFT code and VASP agreed within 0.05 eV on a centre and 1 point on a share nine times in ten, but another choice of orbitals often changes a share by 10 to 60% of itself, and typically moves a centre by 0.1 eV, or by 0.3 for an early metal's d and 0.7 for a metal's p."}, "notes": ["Our DFT code projects the states on free atoms' orbitals, made orthogonal by Löwdin's method, and our own script averages over energy, so counts and shares are approximate.", "A shell's centre is the mean energy of the middle 80% of its filled states, over all its element's atoms, and its marks are the means around their 10% and 90% points. Its count includes its share of the bonds, so a formally empty shell has one too.", "Energies are from the Fermi level, and states are counted down to −12 eV, or −17 for P 3p. A shell may have gaps between its marks, so its centre is a mean and needn't be a level. Weight in a distant band can pull a mark far out, and the centre too.", "Densities of states are of both spins, and are converged to about 5%, except beside narrow peaks and in dips. Those at the Fermi level are averaged over about 0.1 eV, so beside a steep edge they take in its tail.", "The rest of the states lies in shells that aren't named, such as most elements' outer s, or in no orbital, as between the atoms. Most metals' empty p shells aren't projected on, so their neighbours' counts and shares take in part of that weight.", "The empty d shell of Sr is projected on for the shares, and not for the counts.", "The d shell of Sr is wide enough to take in part of the neighbours' states, so its weight at the Fermi level can be too high.", "The remaining notes are on the crystal's structure and ground state.", "r²SCAN puts the magnetic metals Cr, Fe and Co too low in energy beside many of their compounds, so one that has been made can seem unstable, most of all where that element is among its competing phases."], "caution": "The crystal's structure or ground state is in some doubt; see the notes after the results.", "values": {"filled_shells": {"Co 3d": {"electrons_per_atom": 8.0, "centre_eV": -2.3, "lower_mark_eV": -4.6, "upper_mark_eV": -0.7}, "P 3p": {"electrons_per_atom": 3.7, "centre_eV": -4.72, "lower_mark_eV": -8.8, "upper_mark_eV": -1.7}}, "states_at_the_fermi_level_per_eV_per_atom": 0.44, "mean_states_per_eV_per_atom_in_ranges_from_the_fermi_level": {"−1.5 to 0 eV": 0.55, "−0.3 to 0 eV": 0.5, "0 to 0.3 eV": 0.41, "0 to 1.5 eV": 0.33}, "shares_at_the_fermi_level_percent": {"Co 3d": 52, "P 3p": 29, "Sr 4d": 8, "the rest": 11}, "states_at_the_fermi_level_per_eV_per_atom_of_its_element": {"Sr 4d": 0.24, "Co 3d": 0.81, "P 3p": 0.22}}, "structure": {"cell": {"a": 6.578, "c": 5.333}, "sites": [["Sr", "2a", 0, 0, 0], ["Co", "4d", 0, 0.5, 0.25], ["P", "8j", 0.2575, 0.5, 0]], "relaxed_in": "r²SCAN", "starting_structure": "a calculated one from the Alexandria database"}, "ground_state": {"method": "r²SCAN", "program": "our DFT code", "energy_above_hull_meV_per_atom": 57, "magnetic_order": "ferromagnetic", "kind_of_order_is_decided_in_this_method": false}, "notes_on_the_results": {"notes": ["Within 1.5 eV of the Fermi level the density of states, per eV and atom and averaged over about 0.1 eV, is highest (1.05) at the lower end of that range. Within 1.5 eV of the Fermi level it is lowest (0.24) at +1.40 eV.", "The remaining notes are on the crystal's structure and ground state.", "The magnetic order is undecided, since the lowest states are too close to rank with confidence. DFT often gives a metal weak moments that the real one lacks, so this one's may not be real."]}, "run_times": {"this_property": ["Our DFT code, r²SCAN single point with density of states, 2 runs (7 atoms, 9×9×9 k-mesh, 16×16×16 k-mesh for the density of states, spin-polarised): 25 to 34 s each on 16 vCPUs (AMD EPYC).", "Of these, the runs added for the analysis of the shells (methods run: r²SCAN) used 6.7 vCPU-minutes.", "Of these, the runs added for the analysis of the Fermi level (methods run: r²SCAN) used 9.1 vCPU-minutes.", "A calculation may also rest on runs that weren't added for it."]}}